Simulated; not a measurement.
{"formula": "MgCrCl4", "space_group": "C2/c", "property": "relaxed structure and formation energy", "method": {"name": "r²SCAN+U+rVV10 (U = 1 eV on Cr)", "program": "dft", "known_error": "On oxides and halides with a U in our tests, it missed measured formation enthalpies by 0.03 eV per atom and volumes by 2% on average. Its competing phases and elements may have used any of our builds. Put on one zero, their energies agreed within 0.13 meV per atom in nine of ten, but about one magnetic run in fifty ended in another state."}, "notes": ["A learned potential took the relaxation's first steps, and DFT finished it. No distortion of lower symmetry was looked for, except any that an order of spins or orbitals brings, so the crystal may be unstable against one.", "The hull is built from a list of measured and predicted phases of these elements, in the same method. Most of those were relaxed by a learned potential and then loosely by DFT, which in a few left the potential's cell as it was.", "The energies of the metals with a U, and of O₂, F₂ and Cl₂, each have a shift that is fitted to measured formation enthalpies.", "A label such as Cl1 counts that element's sites, in the structure's order.", "The formation energy is relative to hcp Mg, Cr's fitted energy and Cl₂'s fitted energy.", "Our list of phases has no other structure of this formula, so none was compared.", "Its gap is called direct or indirect in the zone of the magnetic cell, which is twice as large as the crystal's primitive cell and folds its bands.", "In our tests on five chlorides and bromides, the gap in r²SCAN with a U was up to 1.5 eV too narrow.", "r²SCAN+U+rVV10 can choose the wrong magnetic order, or give one to a crystal that really has none."], "caution": "Some of these results are doubtful; see the notes after them.", "values": {"formation_energy_eV_per_atom": -1.743, "energy_above_hull_meV_per_atom": 9, "band_gap_eV": 1.63, "gap_is_direct": true, "least_direct_gap_eV": 1.63, "density_g_per_cm3": 2.71, "volume_Å3_per_atom": 22.29, "magnetic_order": "antiferromagnetic", "kind_of_order_is_decided_in_this_method": true, "net_moment_μB_per_formula_unit": 0.0, "dimensions_of_bonding": 2, "is_polar": false, "nearest_neighbours_Å": {"Cr–Cl": 2.39, "Mg–Cl": 2.46}, "neighbours": {"Mg": "6 Cl (2 at 2.46, 2 at 2.52 and 2 at 2.53 Å) [MgCl₆ octahedron, angles 85 to 95°]", "Cr": "6 Cl (2 at 2.39, 2 at 2.44 and 2 at 2.77 Å) [CrCl₆ octahedron, uneven bonds, angles 84 to 96°]", "Cl1": "1 Cr at 2.44 Å and 2 Mg at 2.52 and 2.53 Å", "Cl2": "2 Cr at 2.39 and 2.77 Å and 1 Mg at 2.46 Å"}, "shortest_distances_of_other_pairs_Å": {"Mg–Cr": 3.55, "Mg–Mg": 3.69, "Cr–Cr": 3.69}, "lowest_mixture_of_other_formulas": [{"formula": "MgCl2", "space_group": "R-3m", "share_of_atoms": 0.5, "formation_energy_eV_per_atom": -2.155, "structure_is_from": "the Materials Project"}, {"formula": "CrCl2", "space_group": "Cmc2_1", "share_of_atoms": 0.5, "formation_energy_eV_per_atom": -1.348, "structure_is_by_analogy": true}], "energy_above_that_mixture_meV_per_atom": 9}, "structure": {"cell": {"a": 15.53, "b": 3.685, "c": 12.487, "beta": 131.54}, "sites": [["Mg", "4e", 0, 0.4595, 0.25], ["Cr", "4a", 0, 0, 0], ["Cl", "8f", 0.1153, 0.0394, 0.9324], ["Cl", "8f", 0.1213, 0.4291, 0.189]], "relaxed_in": "r²SCAN+U+rVV10 (U = 1 eV on Cr)", "before_relaxation": {"source": "a calculated one from the Alexandria database", "space_group": "C2/c", "cell": {"a": 16.255, "b": 3.769, "c": 12.548, "beta": 127.02}, "sites": [["Mg", "4e", 0, 0.4504, 0.25], ["Cr", "4a", 0, 0, 0], ["Cl", "8f", 0.1025, 0.0475, 0.9193], ["Cl", "8f", 0.1092, 0.4144, 0.1747]]}}, "notes_on_the_results": {"notes": ["Through its 6 Cl, Mg shares edges with 2 Mg and 4 Cr. Through its 6 Cl, Cr shares edges with 4 Mg and 2 Cr.", "The strongest bonds, judged by their lengths, form layers, and the shortest contact between those is Cl–Cl at 3.66 Å.", "The CrCl₂ in the mixture lies 2 meV per atom below a measured form, which is in space group Pnnm (COD 2310476).", "Occupations of the d shells' natural orbitals, out of 1 for each spin, with U = 1 eV on Cr: Cr, majority 0.99 × 3, 0.98, 0.27 and minority 0.17, 0.09, 0.05, 0.04, 0.03.", "The electrons with a U may settle in several states, and this is the lowest that a search found in this cell."]}, "run_times": {"relaxation_and_ground_state": ["The learned potential PET-OMat, first guess at the structure, which DFT may not use (12 atoms): 13 s on 4 vCPUs (AMD EPYC).", "r²SCAN+U+rVV10 single point, 6 runs (12 atoms, spin-polarised): from 19 s (40 k-points, light settings) to 25 s (36 k-points) on 4 vCPUs (Intel Xeon), summing to 2.1 min.", "r²SCAN+U+rVV10 single point, 16 runs (spin-polarised, light settings): from 8 s (24 atoms, 20 k-points) to 67 s (48 atoms, 24 k-points) on 16 vCPUs (Intel Xeon), summing to 5.2 min.", "r²SCAN+U+rVV10 search for the lowest filling of the orbitals, 2 runs (spin-polarised, light settings): 33 s (12 atoms, 16 k-points) and 38 s (24 atoms, 6 k-points) on 4 vCPUs (Intel Xeon).", "r²SCAN+U+rVV10 relaxation, 4 runs (spin-polarised): from 9 s (12 atoms, 40 k-points, 2 steps) to 47 s (24 atoms, 72 k-points, 5 steps) on 16 vCPUs (Intel Xeon), summing to 94 s.", "r²SCAN+U+rVV10 single point with band energies, 2 runs (24 atoms, 72 k-points, spin-polarised): 34 s (bands at 32 k-points) and 2.6 min (bands at 106 k-points) on 16 vCPUs (Intel Xeon).", "Together these used 2.9 vCPU-hours."]}}